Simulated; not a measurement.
{"formula": "LaCrC", "space_group": "P4/nmm", "property": "optical response and colour of a metal", "method": {"name": "r²SCAN+rVV10", "program": "dft", "known_error": "In our tests on 21 metals, its reflectance near 633 nm missed the measured one by 4 percentage points in the median, but by 19 to 28 in copper, TiN and AuAl₂, and in an earlier test by 38 in VN."}, "notes": ["The spectrum is that of independent particles, without local fields or spin–orbit coupling. The free electrons' damping isn't calculated, but taken as 0.1 eV. The transitions between bands are smeared by 0.1 eV, and their lifetimes, which would smooth peaks and dips, are left out.", "A reflectance is a flat surface's at normal incidence, and the colour is that of its mirror reflection in daylight. They and ε are means over polarisations. The film is free-standing and has that mean ε, and the sunlight is AM1.5G. The sphere is far smaller than the wavelength, and a value for a range is a mean over photon energy.", "These are the figures of the magnetic order that is given, and can change much with that order. The plasma energy and colour can be far off if the moments are false. Local fields would change ε most for light polarised perpendicular to its layers. r²SCAN+rVV10 misplaces the f levels of La, so the transitions from or to them are unreliable.", "The lowest plasmon is taken as the first energy at which ε₁ rises through zero with an ε₂ under 2, or under 5 if that zero is sharp. The strongest peak of energy loss can lie far higher. Over 8 eV ε₁ often grazes zero, so the plasmon can be many eV wide, and another zero could have counted. Its energy hasn't been tested against measurement.", "The remaining notes are on the crystal's structure and ground state.", "r²SCAN puts the magnetic metals Cr, Fe and Co too low in energy beside many of their compounds, so one that has been made can seem unstable, most of all where that element is among its competing phases.", "r²SCAN+rVV10 can give a metal moments that are too large, or that the real one lacks, and can choose the wrong order."], "structure": {"origin_choice": 2, "cell": {"a": 3.391, "c": 9.175}, "sites": [["La", "2c", 0.25, 0.25, 0.29], ["Cr", "2a", 0.75, 0.25, 0], ["C", "2c", 0.25, 0.25, 0.8637]], "relaxed_in": "r²SCAN+rVV10", "starting_structure": "a calculated one from the Alexandria database"}, "values": {"unscreened_plasma_energy_of_free_electrons_eV": 3.55, "least_unscreened_plasma_energy_over_polarisations_eV": 1.79, "polarisation_of_plasmon_and_onset": "across c", "lowest_plasmon_eV": 11.5, "interband_onset_eV": null, "reflectance_percent": {"450 nm": 40, "550 nm": 48, "633 nm": 47, "650 nm": 46}, "permittivity_at_633_nm": {"ε1": 5.1, "ε2": 17}, "interband_ε2": {"0.5 eV": 29, "0.75 eV": 25, "1 eV": 22, "1.25 eV": 19, "1.5 eV": 17, "2 eV": 17, "3 eV": 12, "5 eV": 10}, "colour_CIELAB": {"L*": 75, "a*": -4, "b*": 7, "C*": 8}, "sunlight_absorbed_by_an_opaque_piece_percent": 50, "daylight_through_a_10_nm_film_percent": 27, "width_of_hyperbolic_range_eV": 0.0, "absorption_of_a_small_sphere_in_water_um2_per_um3": {"400 to 700 nm": 17, "700 to 1350 nm": 6.9}, "mean_interband_ε2_from_800_to_2500_nm": 22}, "ground_state": {"method": "r²SCAN+rVV10", "program": "dft", "energy_above_hull_meV_per_atom": 58, "magnetic_order": "antiferromagnetic"}, "notes_on_the_results": {"notes": ["The free electrons' plasma energy is 3.55 eV (4.2 across c and 1.8 along c). The plasmon is given for light polarised across c, where the crystal conducts best. That polarisation's ε₁ first rises through zero at 1.35 eV, but with an ε₂ of 17 that is too damped to count as a plasmon. The lowest zero that is sharp, or has little loss, is the plasmon at 11.50 eV.", "For light polarised across c, the ε₂ of the transitions between bands is already over 1 at 0.3 eV, the lowest energy that is looked at, so no onset is given. A clear window, in which it stays under 1 just above the plasmon, is looked for only where the plasmon lies under 5 eV.", "The absorption of a small sphere of it in water has no strong, clear peak between 0.5 and 5 eV, but rises to 44 μm² per μm³ by 5 eV. The sphere's plasmon needs ε₁ near −3.5 and a small ε₂.", "From 0.47 eV to 1.35 eV, ε₁ is negative for one polarisation and positive for another, and that is the widest of several such stretches. But to count as hyperbolic it has to be larger in size than ε₂ in both, and no such range is 0.05 eV wide. Within that stretch it comes nearest at 0.82 eV, where ε is −11 + 28i across c and 9.1 + 23i along c."]}, "run_times": {"this_property": ["r²SCAN+rVV10 single point with independent-particle optics (12 atoms, 484 k-points, 242-point k-mesh for the optics, 193 bands, k·p interpolation between the k-points, spin-polarised): 78 s on 16 vCPUs (AMD EPYC)."]}}